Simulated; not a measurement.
{"material": "amorphous SiO₂/largely crystalline HfO₂ with an oxide layer of 75% Nb and 25% Sc", "family": "dipole layers between amorphous silica and largely crystalline hafnia", "design": {"dopant": "Sc", "codopant": "Nb", "share": 75}, "added_cations_1e14_per_cm2": {"Nb": 5.44, "Sc": 1.81}, "method": "Learned potentials made this structure. NEP89 quenched the two films, and PET-MAD relaxed them, and then, with every mass set to 25 u, melted the middle of the stack at 5000 K, held it at 3200 K for 4.5 ps, cooled it to 1400 K in 9 ps and then to 100 K, and relaxed it. r²SCAN at 500 eV (PAW, Γ point, dipole correction) then relaxed it for up to 12 steps, towards 0.12 eV/Å. Atoms tagged 0 stayed where the potentials put them, and those tagged 2 moved as one body. The undoped stacks' and crystalline oxides' values were calculated beforehand in the DFT code, with the same PAW files. A threshold shift is the vacuum step of a blank, which is the same stack with a layer of HfO₂, less this stack's.", "check_against_measurements": "This method missed its check: for six elements, differences between mean shifts were 0.32 V off, where 0.25 was allowed and predicting no change gives 0.44. That supports a large change's direction, and not its size. The other quantities are unchecked. No measured shift was compared for Nb. Measured with Sc alone, in other stacks: −0.05 V for a whole film of its oxide, with fixed charge taken out (Adachi et al., ECS Transactions 11(4), 157, 2007).", "limits": "There is no silicon channel, gate metal or fixed charge, and the layer was put at the interface by hand. The potentials have no explicit long-range electrostatics. PET-MAD's energies favour large dipoles more than r²SCAN's do, so it probably exaggerates differences between layers. The slab's free faces can set its gap. The melt's height is fixed by an assumed volume for each oxide, which the added thickness mostly repeats.", "note": "This is one small glass. Its step scatters from glass to glass by 0.6 to 1.2 V, depending on the layer, so only the mean of many is a prediction. A state's shares are as the DFT code divides it among the atoms, and another division would give other shares.", "zero_of_the_shifts": "The blank only adds HfO₂ to HfO₂, which should shift nothing, yet its vacuum step lies 0.26 ± 0.05 V from that of the stack with no layer, for an unknown cause. So the zero of these shifts is unsure by about that much, and those from the blank were mostly more negative than the measured ones. This layer's mean shift is negative from the blank and positive from the stack with no layer, so the calculation doesn't show which way it moves a threshold.", "threshold_shift_of_all_cells_V": {"mean": -0.205, "standard_error": 0.066, "cells": 126, "mean_from_the_stack_with_no_layer": 0.056}, "r2SCAN": {"vacuum_step_hafnia_less_silica_eV": -0.827, "slab_gap_eV": 3.239, "highest_filled_state_shares": {"O": 0.95, "Si": 0.0, "Hf": 0.05, "Nb": 0.0, "Sc": 0.0}, "lowest_empty_state_shares": {"O": 0.32, "Si": 0.01, "Hf": 0.01, "Nb": 0.65, "Sc": 0.02}, "threshold_shift_V": -0.561, "largest_force_left_eV_per_angstrom": 0.071, "dopants": {"Nb": {"effective_coordination_number": 4.45, "oxygen_bond_angstrom": 1.903, "share_of_its_oxygens_on_Si": 0.09, "share_of_its_oxygens_on_Hf": 0.5}, "Sc": {"effective_coordination_number": 5.5, "oxygen_bond_angstrom": 2.113, "share_of_its_oxygens_on_Si": 0.27, "share_of_its_oxygens_on_Hf": 0.36}}, "Si_O_Si_bridges": 46, "oxygens_on_one_Si": 4, "O_O_bonds": 0}, "structure_from_the_learned_potentials": {"cell_angstrom": [10.5, 10.5, 30.0], "elements": "O O O Si O O Si Si O O O O O O Si O O Si Si O O O Si O O Si Si Si Si O O O Si Si O O O O O O O O O Si O Si O O O O O O Si Si Si O Si O Si O Si O O Si O Si Si O O O O O O O Hf O O O Hf O O O Hf O O O O Hf Hf Hf O Hf Hf Hf O Hf Hf O Hf O Hf Hf O O O Hf Hf O O O O O Hf O O O Hf O O O Hf Hf O Hf O Hf Hf O O O O O O O O O Hf O O O O O O O O O O Nb O O O O Nb Sc O Nb O O O O O Sc O Nb Nb O O Nb O O", "tags": "00101011101100111000011000001111010101111000110011001100011111110000110021212221121112122211212111211121221221111212221222212111111222112222121211111111111111111111111111", "positions_angstrom": [[1.993, 1.491, 9.09], [4.124, 2.274, 7.693], [2.178, 9.064, 12.65], [9.264, 4.665, 6.169], [8.651, 8.776, 10.23], [5.684, 2.677, 5.662], [4.734, 9.923, 9.745], [3.523, 4.124, 11.387], [8.032, 0.518, 10.628], [8.797, 4.752, 7.723], [7.359, 9.197, 12.687], [0.816, 5.801, 9.96], [2.145, 7.383, 8.153], [10.11, 0.345, 8.845], [6.36, 3.833, 11.248], [8.579, 1.328, 17.11], [3.443, 3.758, 9.812], [0.971, 0.713, 8.082], [4.201, 2.12, 6.087], [4.209, 0.537, 5.725], [8.827, 8.846, 6.178], [3.329, 2.631, 12.037], [8.764, 10.213, 9.381], [0.707, 1.694, 6.8], [6.186, 9.282, 6.158], [2.077, 8.446, 6.92], [9.853, 7.606, 6.488], [4.667, 9.713, 6.546], [4.495, 1.566, 11.685], [4.59, 8.264, 13.317], [7.784, 3.946, 12.028], [6.65, 4.29, 9.676], [0.854, 7.152, 9.118], [9.232, 3.428, 11.438], [7.365, 2.613, 7.792], [5.034, 4.698, 11.656], [4.688, 10.034, 8.134], [3.746, 9.03, 10.712], [0.541, 7.069, 12.326], [0.937, 8.406, 10.208], [4.366, 0.278, 12.728], [10.065, 7.369, 8.114], [2.804, 2.816, 5.514], [7.881, 3.848, 8.71], [5.934, 2.29, 11.581], [10.117, 0.79, 12.991], [1.689, 9.894, 7.525], [1.978, 3.761, 7.791], [10.287, 4.545, 11.954], [4.925, 8.083, 16.649], [3.549, 8.567, 6.245], [7.71, 10.076, 8.182], [3.74, 9.24, 12.34], [0.878, 5.648, 11.587], [2.926, 2.761, 8.66], [8.186, 3.61, 5.496], [1.425, 3.113, 6.406], [6.103, 9.324, 10.353], [7.825, 9.788, 14.138], [8.755, 0.595, 13.846], [7.489, 9.531, 11.134], [9.87, 2.047, 12.006], [2.325, 4.656, 15.427], [0.846, 8.609, 11.822], [9.304, 6.249, 5.752], [7.235, 2.443, 6.17], [7.643, 9.903, 6.571], [7.726, 0.898, 5.879], [9.018, 3.342, 9.825], [2.394, 5.144, 11.923], [0.268, 4.088, 5.835], [0.856, 7.983, 5.937], [8.202, 4.807, 24.452], [9.313, 8.407, 20.818], [1.658, 3.054, 24.076], [6.569, 3.184, 18.618], [8.199, 1.308, 24.448], [0.186, 10.056, 22.691], [9.572, 8.305, 22.977], [3.561, 1.273, 20.732], [6.254, 2.197, 16.153], [0.184, 3.057, 22.689], [5.401, 8.193, 18.973], [6.599, 9.761, 18.451], [9.235, 4.694, 20.916], [2.909, 10.062, 22.493], [3.666, 9.458, 18.567], [1.658, 10.056, 24.078], [1.658, 6.554, 24.072], [6.909, 6.555, 24.08], [9.633, 6.47, 19.181], [2.807, 3.144, 20.308], [4.324, 8.307, 22.974], [2.773, 9.961, 20.325], [2.952, 8.307, 24.444], [7.784, 10.088, 20.339], [7.911, 6.503, 20.36], [6.774, 8.283, 20.553], [6.905, 3.055, 24.077], [4.497, 5.528, 14.37], [7.74, 2.944, 20.437], [10.487, 4.566, 19.312], [0.509, 1.306, 24.504], [5.196, 4.709, 16.817], [2.952, 4.805, 24.442], [9.572, 1.306, 22.977], [10.23, 1.313, 18.701], [5.761, 8.309, 24.504], [5.434, 3.054, 22.686], [2.821, 7.266, 15.47], [9.281, 1.274, 20.665], [1.077, 10.367, 19.34], [2.875, 8.827, 16.812], [2.911, 6.557, 22.488], [0.697, 4.944, 17.475], [5.437, 6.557, 22.69], [4.32, 1.305, 22.977], [0.511, 4.808, 24.502], [1.166, 9.953, 16.542], [8.16, 10.056, 22.493], [6.907, 10.056, 24.076], [9.57, 4.806, 22.977], [8.202, 8.306, 24.45], [5.254, 4.836, 18.97], [0.511, 8.303, 24.503], [2.856, 6.572, 20.436], [10.487, 8.363, 19.124], [1.322, 7.55, 17.575], [1.602, 5.028, 20.369], [6.744, 4.769, 20.53], [3.99, 6.549, 18.807], [8.159, 6.556, 22.494], [0.187, 6.555, 22.683], [5.76, 4.805, 24.501], [6.727, 1.243, 20.587], [4.132, 8.334, 20.811], [4.323, 4.805, 22.972], [5.758, 1.305, 24.503], [2.905, 3.051, 22.489], [2.951, 1.307, 24.452], [4.116, 4.837, 20.863], [8.156, 3.059, 22.492], [1.556, 8.108, 20.361], [5.438, 10.057, 22.684], [8.147, 4.783, 16.413], [6.59, 10.249, 15.092], [0.985, 2.688, 19.596], [7.58, 2.984, 17.069], [3.764, 3.504, 18.702], [9.176, 9.933, 18.675], [10.203, 6.398, 15.242], [4.888, 2.879, 14.187], [1.695, 1.05, 15.739], [7.893, 9.825, 16.97], [4.373, 0.934, 10.202], [4.858, 7.217, 14.902], [6.765, 6.869, 14.942], [3.398, 10.259, 15.464], [6.567, 6.52, 18.747], [3.307, 2.154, 16.013], [0.696, 1.964, 16.958], [4.948, 1.03, 15.025], [8.624, 8.767, 15.09], [1.304, 6.069, 16.177], [4.133, 3.918, 15.528], [0.848, 1.122, 14.017], [9.056, 3.152, 18.764], [8.389, 6.672, 15.89], [10.361, 9.86, 12.204], [8.477, 7.755, 17.32]]}, "structure_after_r2SCAN": {"cell_angstrom": [10.5, 10.5, 30.0], "elements": "O O O Si O O Si Si O O O O O O Si O O Si Si O O O Si O O Si Si Si Si O O O Si Si O O O O O O O O O Si O Si O O O O O O Si Si Si O Si O Si O Si O O Si O Si Si O O O O O O O Hf O O O Hf O O O Hf O O O O Hf Hf Hf O Hf Hf Hf O Hf Hf O Hf O Hf Hf O O O Hf Hf O O O O O Hf O O O Hf O O O Hf Hf O Hf O Hf Hf O O O O O O O O O Hf O O O O O O O O O O Nb O O O O Nb Sc O Nb O O O O O Sc O Nb Nb O O Nb O O", "tags": "00101011101100111000011000001111010101111000110011001100011111110000110021212221121112122211212111211121221221111212221222212111111222112222121211111111111111111111111111", "positions_angstrom": [[1.993, 1.491, 9.09], [4.124, 2.274, 7.693], [2.096, 9.082, 12.61], [9.264, 4.665, 6.169], [8.646, 8.679, 10.133], [5.684, 2.677, 5.662], [4.718, 9.893, 9.74], [3.512, 4.112, 11.364], [8.0, 0.384, 10.651], [8.797, 4.752, 7.723], [7.304, 8.924, 12.576], [0.789, 5.786, 9.932], [2.145, 7.383, 8.153], [10.11, 0.345, 8.845], [6.341, 3.845, 11.22], [8.43, 0.844, 16.998], [3.458, 3.762, 9.789], [0.971, 0.713, 8.082], [4.201, 2.12, 6.087], [4.209, 0.537, 5.725], [8.827, 8.846, 6.178], [3.306, 2.611, 11.989], [8.771, 10.168, 9.377], [0.707, 1.694, 6.8], [6.186, 9.282, 6.158], [2.077, 8.446, 6.92], [9.853, 7.606, 6.488], [4.667, 9.713, 6.546], [4.508, 1.55, 11.729], [4.437, 8.111, 13.231], [7.752, 3.992, 12.019], [6.646, 4.313, 9.656], [0.854, 7.152, 9.118], [9.176, 3.398, 11.452], [7.365, 2.613, 7.792], [5.015, 4.701, 11.625], [4.688, 10.034, 8.134], [3.695, 8.998, 10.667], [0.5, 7.025, 12.29], [0.921, 8.397, 10.194], [4.328, 0.192, 12.708], [10.065, 7.369, 8.114], [2.804, 2.816, 5.514], [7.881, 3.848, 8.71], [5.934, 2.299, 11.548], [9.921, 0.668, 12.966], [1.689, 9.894, 7.525], [1.978, 3.761, 7.791], [10.291, 4.473, 11.928], [4.711, 7.682, 16.536], [3.549, 8.567, 6.245], [7.71, 10.076, 8.182], [3.665, 9.175, 12.29], [0.85, 5.607, 11.553], [2.926, 2.761, 8.66], [8.186, 3.61, 5.496], [1.425, 3.113, 6.406], [6.069, 9.2, 10.273], [7.703, 9.483, 14.058], [8.572, 0.346, 13.8], [7.456, 9.361, 11.053], [9.68, 1.99, 12.065], [2.087, 4.338, 15.204], [0.78, 8.573, 11.801], [9.304, 6.249, 5.752], [7.235, 2.443, 6.17], [7.643, 9.903, 6.571], [7.726, 0.898, 5.879], [8.986, 3.306, 9.834], [2.37, 5.125, 11.879], [0.268, 4.088, 5.835], [0.856, 7.983, 5.937], [7.896, 4.289, 24.329], [9.035, 7.898, 20.696], [1.352, 2.536, 23.953], [6.4, 2.779, 18.432], [7.894, 0.79, 24.325], [-0.119, 9.537, 22.568], [9.267, 7.786, 22.854], [3.294, 0.754, 20.635], [6.168, 1.809, 16.012], [-0.121, 2.538, 22.566], [5.158, 7.692, 18.842], [6.369, 9.266, 18.339], [8.981, 4.187, 20.771], [2.604, 9.544, 22.37], [3.439, 8.98, 18.469], [1.353, 9.537, 23.955], [1.353, 6.036, 23.949], [6.604, 6.037, 23.957], [9.366, 5.979, 19.047], [2.556, 2.628, 20.197], [4.019, 7.789, 22.852], [2.518, 9.442, 20.21], [2.647, 7.789, 24.321], [7.525, 9.592, 20.209], [7.643, 5.998, 20.232], [6.504, 7.781, 20.428], [6.6, 2.536, 23.954], [4.281, 5.27, 14.176], [7.5, 2.462, 20.295], [10.259, 4.093, 19.164], [0.204, 0.788, 24.381], [4.865, 4.299, 16.682], [2.647, 4.286, 24.32], [9.267, 0.787, 22.854], [10.016, 0.81, 18.589], [5.456, 7.791, 24.382], [5.129, 2.536, 22.564], [2.607, 6.943, 15.335], [9.026, 0.771, 20.529], [0.85, 9.852, 19.187], [2.623, 8.473, 16.694], [2.606, 6.039, 22.366], [0.505, 4.579, 17.344], [5.132, 6.039, 22.567], [4.014, 0.786, 22.854], [0.206, 4.29, 24.379], [0.96, 9.595, 16.32], [7.855, 9.537, 22.37], [6.602, 9.537, 23.954], [9.265, 4.288, 22.854], [7.897, 7.787, 24.327], [4.989, 4.325, 18.848], [0.206, 7.784, 24.38], [2.611, 6.068, 20.316], [10.232, 7.864, 19.016], [1.059, 7.187, 17.421], [1.359, 4.532, 20.217], [6.469, 4.263, 20.423], [3.737, 6.047, 18.677], [7.854, 6.037, 22.371], [-0.119, 6.036, 22.56], [5.455, 4.287, 24.378], [6.484, 0.768, 20.417], [3.865, 7.816, 20.694], [4.018, 4.287, 22.85], [5.453, 0.786, 24.38], [2.6, 2.533, 22.367], [2.646, 0.789, 24.33], [3.849, 4.336, 20.734], [7.851, 2.541, 22.37], [1.297, 7.594, 20.241], [5.133, 9.538, 22.561], [7.961, 4.378, 16.252], [6.419, 9.865, 14.981], [0.727, 2.196, 19.518], [7.487, 2.558, 16.939], [3.581, 2.915, 18.615], [8.938, 9.432, 18.561], [9.986, 6.005, 15.071], [4.846, 2.556, 14.044], [1.538, 0.744, 15.651], [7.672, 9.365, 16.86], [4.404, 0.896, 10.243], [4.641, 6.955, 14.76], [6.54, 6.547, 14.8], [3.261, 9.974, 15.475], [6.322, 6.018, 18.618], [3.138, 1.895, 15.783], [0.582, 1.584, 16.938], [4.816, 0.72, 14.937], [8.483, 8.424, 14.98], [1.078, 5.699, 16.02], [3.932, 3.634, 15.271], [0.657, 0.978, 13.978], [8.853, 2.673, 18.621], [8.166, 6.247, 15.717], [10.243, 9.784, 12.134], [8.221, 7.277, 17.17]]}, "run_times": ["melt and quench of 2 cells with the learned potential PET-MAD, 64 runs (170 atoms): 2,147 to 6,907 s each on 4 vCPUs (AMD EPYC, Intel Xeon).", "r²SCAN relaxation, 126 runs (170 atoms): 148 to 974 s each on 16 vCPUs (AMD EPYC, Intel Xeon).", "HSE06 single point, 4 runs (170 atoms): 543 to 800 s each on 16 vCPUs (AMD EPYC, Intel Xeon)."]}